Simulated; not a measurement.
{"formula": "Rb2PaNpSe4", "space_group": "P2/m", "property": "electric field gradients and quadrupole couplings", "method": {"name": "r²SCAN+rVV10", "program": "dft", "known_error": "In our tests on 74 crystals, none a known magnet or with a U, 83 quadrupole couplings lay typically 10% from the measured ones, but small ones can be far off, and in four salts with nearly degenerate d orbitals Fe's Mössbauer splittings were mostly 1.6 to 3 times too large."}, "notes": ["The gradients are for atoms at rest. Vzz is the tensor's principal value of largest size. A coupling is the size of eQVzz/h, for the isotope's tabulated quadrupole moment Q (Stone, IAEA, INDC(NDS)-0833, 2021). A site's number counts its element's sites in the structure's order.", "Spin–orbit coupling is left out, which can move the gradients at and beside Pa and Np. In our tests it moved some heavy elements' by next to nothing, and Bi's in Bi₂Se₃ by over half.", "The gradients are those of the magnetic state, whose order, uneven filling of the orbitals or slight distortion can give a site a gradient or an asymmetry that the structure's symmetry forbids. Where it makes a site's atoms differ, the largest is given. An NQR line leaves out the hyperfine field of that order, which would split it.", "The remaining notes are on the crystal's structure and ground state.", "Few compounds of Pa have been made, so a missing competing phase is likelier than usual.", "A partly filled 5f shell has several states in r²SCAN, and a calculation can end in one that is up to 0.1 eV per atom above the lowest, with another gap and another ranking of the magnetic orders.", "The ground state's moments on protactinium and neptunium are the spins alone, without the orbital moments that spin–orbit coupling brings. The real moments on protactinium and neptunium, and their order, may be quite different, or they may vanish.", "r²SCAN puts the filled 5f levels of protactinium and neptunium too high and the empty ones too low, which can close a gap.", "r²SCAN+rVV10 can give a metal moments that are too large, or that the real one lacks, and can choose the wrong order."], "caution": "Some of these results are doubtful; see the notes after them.", "structure": {"cell": {"a": 7.39, "b": 4.213, "c": 8.349, "beta": 106.65}, "sites": [["Rb", "1a", 0, 0, 0], ["Rb", "1e", 0.5, 0.5, 0], ["Pa", "1f", 0, 0.5, 0.5], ["Np", "1g", 0.5, 0, 0.5], ["Se", "2m", 0.2323, 0, 0.7043], ["Se", "2n", 0.2596, 0.5, 0.2956]], "relaxed_in": "r²SCAN+rVV10", "starting_structure": "a calculated one from the Alexandria database"}, "values": {"sites": {"Rb1": {"Vzz_1e21_V_per_m2": -5.15, "asymmetry": 0.04, "Vzz_axis": "at 46° to its shortest bond (to Se)", "isotope": "87Rb", "quadrupole_coupling_size_MHz": 16.6, "highest_NQR_line_MHz": 8.31}, "Rb2": {"Vzz_1e21_V_per_m2": -4.92, "asymmetry": 0.05, "Vzz_axis": "at 45° to its shortest bond (to Se)", "isotope": "87Rb", "quadrupole_coupling_size_MHz": 15.9, "highest_NQR_line_MHz": 7.94}, "Pa": {"Vzz_1e21_V_per_m2": null}, "Np": {"Vzz_1e21_V_per_m2": null}, "Se1": {"Vzz_1e21_V_per_m2": -0.81, "asymmetry": 0.35}, "Se2": {"Vzz_1e21_V_per_m2": 0.41, "asymmetry": 0.64}}}, "ground_state": {"method": "r²SCAN+rVV10", "program": "dft", "energy_above_hull_meV_per_atom": 19, "magnetic_order": "antiferromagnetic", "kind_of_order_is_decided_in_this_method": false}, "notes_on_the_results": {"notes": ["In 10²¹ V/m², Vzz comes out as +6.06 (asymmetry 0.37) at Pa and +6.94 (asymmetry 0.76) at Np. That isn't given as a value, since the f shell may be partly filled, and this calculation can't be relied on for which of its orbitals are filled.", "At Se1 and Se2, a coarser mesh of k-points may change the gradient by up to a quarter, or by 0.04 × 10²¹ V/m² where it is small.", "The remaining notes are on the crystal's structure and ground state.", "The magnetic order is undecided, since the lowest states are too close to rank with confidence.", "Spin–orbit coupling takes the ground state's density of states at the Fermi level from 0.33 to 0.43 per eV per atom."]}, "run_times": {"this_property": ["r²SCAN+rVV10 single point with electric field gradients, 2 runs (16 atoms, spin-polarised): 8.3 min (192 k-points) and 21 min (420 k-points) on 16 vCPUs (Intel Xeon)."]}}